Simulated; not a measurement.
{"formula": "RbCrI3", "space_group": "C2/c", "property": "magnetic ordering temperature, exchange couplings and magnons", "method": {"name": "r²SCAN+U+rVV10 (U = 1 eV on Cr) fit to collinear orders' energies, with a classical Monte Carlo", "program": "The DFT code and UppASD 6.0.2", "known_error": "On oxides and fluorides with a U it was mostly too low, and came within a quarter of the measured ordering temperature for 7 of 9 in our first test but only 1 of 11 in a second, where it gave 0.1 to 2 times the measured one, and it was far too high for a ferromagnetic iodide."}, "notes": ["The couplings are from the energies of collinear orders, with the relaxed crystal held. 9 runs were made, in cells of up to 40 atoms. The k-meshes have 12 to 18 points.", "The Curie–Weiss temperature is much rougher than an ordering temperature, and can have the wrong sign where couplings compete.", "A coupling's neighbours are the number of such pairs that an atom of its first site has, on average.", "With the same couplings, quantum spins S would have mean-field and Curie–Weiss temperatures (S + 1)/S times as large as these classical ones.", "With a U the couplings and magnons may still be too strong. Classical spins order too low, which can hide that in the temperature.", "An element's sites are numbered as they come in the structure.", "The values leave out spin–orbit coupling.", "The remaining notes are on the crystal's structure and ground state.", "A real form can lie above another if it is made at high pressure or temperature. DFT can also misrank two forms, as r²SCAN puts rutile above anatase, and hcp Co above bcc.", "In our tests on five chlorides and bromides, the gap in r²SCAN with a U was up to 1.5 eV too narrow.", "r²SCAN+U+rVV10 can choose the wrong magnetic order, or give one to a crystal that really has none."], "caution": "Some of these results are doubtful; see the notes after them.", "structure": {"cell": {"a": 13.615, "b": 7.961, "c": 14.181, "beta": 96.84}, "sites": [["Rb", "8f", 0.1607, 0.4783, 0.3681], ["Cr", "4a", 0, 0, 0], ["Cr", "4e", 0, 0.9689, 0.25], ["I", "8f", 0.0832, 0.2173, 0.1439], ["I", "8f", 0.088, 0.2726, 0.6474], ["I", "8f", 0.1713, 0.0138, 0.9144]], "relaxed_in": "r²SCAN+U+rVV10 (U = 1 eV on Cr)", "starting_structure": "a measured one from the Crystallography Open Database"}, "values": {"curie_temperature_K": null, "mean_field_temperature_K": 29, "curie_weiss_temperature_K": -29, "model_keeps_the_order": true, "magnon_bandwidth_meV": 3.8, "mean_spins_with_what_they_induce_μB": {"Cr2": 4.0, "Cr1": 4.0}, "chief_couplings": [{"pair": "Cr2–Cr1", "distance_Å": 3.55, "neighbours": 2, "spins": "opposed", "J_meV": -3.77}]}, "ground_state": {"method": "r²SCAN+U+rVV10", "program": "dft", "energy_above_hull_meV_per_atom": 16, "magnetic_order": "ferrimagnetic"}, "notes_on_the_results": {"notes": ["They are fitted to E = −Σ J e·e over pairs of unit vectors, so a positive J favours parallel spins. There are 4 couplings, out to 7.9 Å, which take in those of longer bonds. Of the couplings, 3 are too small to tell from none, and taken as none. The fit misses the energies by 0.44 meV per spin, where those energies span 8.5 meV per spin. So large a misfit could hide weak couplings that matter, so the results are rough.", "All of one atom's couplings add up to: Cr2 +7.54, Cr1 +7.54 meV. In such a sum each counts as positive where it favours this order. In the model, parallel spins lie 7.5 meV per spin above this order, with the structure held.", "In the model this order is stable against every small turn, so no spiral, canting or other order lies lower.", "In a classical Monte Carlo (UppASD) it orders at 0.91 K, against 29 K in mean field. Its couplings of over a twentieth of the strongest join the spins only into chains. The Monte Carlo's figure then rests on what little holds the order together, and on the shape of the sample that was simulated, so it isn't given as a value. Whether and where the real crystal orders would also depend on quantum fluctuations and on the anisotropy, which is left out.", "The magnons are from linear spin-wave theory without anisotropy, and long waves travel at 2.0 km/s in the fastest direction. The long waves' speed in the slowest direction couldn't be settled.", "The remaining notes are on the crystal's structure and ground state.", "The crystal's relaxation began in space group C2 with 20 atoms in the primitive cell, and ended within 0.03 Å of the higher symmetry of space group C2/c.", "The crystal lies 16 meV per atom above another structure of this formula, one from our own calculations in space group P2_1/c.", "Its opposed Cr moments are equal, as in an antiferromagnet, and it counts as ferrimagnetic only because no symmetry relates their sites."]}, "run_times": {"this_property": ["r²SCAN+U+rVV10 single point, 9 runs (spin-polarised): from 22 s (20 atoms, 18 k-points) to 59 s (40 atoms, 12 k-points) on 16 vCPUs (AMD EPYC), summing to 5.0 min.", "UppASD, classical Heisenberg Monte Carlo temperature scan with the model's ground state and spin waves (4 spins and 4 couplings per cell, supercells of some thousands of spins): 23 s on 16 vCPUs (AMD EPYC).", "Together these used 86 vCPU-minutes."]}}